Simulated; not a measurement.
{"formula": "Na2GaVF8", "space_group": "Cmmm", "property": "magnetic ordering temperature, exchange couplings and magnons", "method": {"name": "r²SCAN+U (U = 1 eV on V) fit to collinear orders' energies, with a classical Monte Carlo", "program": "The DFT code and UppASD 6.0.2", "known_error": "On oxides and fluorides with a U it was mostly too low, and came within a quarter of the measured ordering temperature for 7 of 9 in our first test but only 1 of 11 in a second, where it gave 0.1 to 2 times the measured one, and it was far too high for a ferromagnetic iodide."}, "notes": ["These values belong to the calculated collinear order, which may well not be the real one, and another order would have others.", "The couplings are from the energies of collinear orders, with the relaxed crystal held. 10 runs were made, in cells of up to 24 atoms. The k-meshes have 32 to 36 points.", "The model leaves out anisotropy, which can hold a collinear order against a small gain.", "The Curie–Weiss temperature is much rougher than an ordering temperature, and can have the wrong sign where couplings compete.", "A coupling's neighbours are the number of such pairs that an atom of its first site has, on average.", "With the same couplings, quantum spins S would have mean-field and Curie–Weiss temperatures (S + 1)/S times as large as these classical ones.", "With a U the couplings and magnons may still be too strong. Classical spins order too low, which can hide that in the temperature.", "The remaining notes are on the crystal's structure and ground state.", "In our tests on five chlorides and bromides, the gap in r²SCAN with a U was up to 1.5 eV too narrow. We have tested no fluoride, whose gap may be several eV too narrow.", "r²SCAN+U can choose the wrong magnetic order, or give one to a crystal that really has none."], "caution": "Some of these results are doubtful; see the notes after them.", "values": {"curie_temperature_K": null, "mean_field_temperature_K": null, "curie_weiss_temperature_K": -0.62, "model_keeps_the_order": false, "magnon_bandwidth_meV": null, "mean_spins_with_what_they_induce_μB": {"V": 2.0}, "chief_couplings": [{"pair": "V–V", "distance_Å": 4.94, "neighbours": 4, "J_meV": 0.0}, {"pair": "V–V", "distance_Å": 6.2, "neighbours": 2, "J_meV": -0.08}, {"pair": "V–V", "distance_Å": 6.85, "neighbours": 2, "J_meV": 0.0}, {"pair": "V–V", "distance_Å": 7.93, "neighbours": 8, "J_meV": 0.0}, {"pair": "V–V", "distance_Å": 9.24, "neighbours": 4, "J_meV": 0.0}]}, "structure": {"cell": {"a": 6.855, "b": 7.12, "c": 6.197}, "sites": [["Na", "4k", 0, 0, 0.2463], ["Ga", "2b", 0.5, 0, 0], ["V", "2c", 0.5, 0, 0.5], ["F", "4g", 0.2342, 0, 0], ["F", "4h", 0.2268, 0, 0.5], ["F", "8n", 0, 0.3253, 0.2452]], "relaxed_in": "r²SCAN+U (U = 1 eV on V)", "starting_structure": "a calculated one from the Alexandria database"}, "ground_state": {"method": "r²SCAN+U", "program": "dft", "energy_above_hull_meV_per_atom": 25, "magnetic_order": "ferromagnetic", "kind_of_order_is_decided_in_this_method": false}, "notes_on_the_results": {"notes": ["They are fitted to E = −Σ J e·e over pairs of unit vectors, so a positive J favours parallel spins. There are 5 couplings, out to 9.2 Å, which take in those of longer bonds. The fit has no separate term for one bond within that reach, at 7.12 Å, so its coupling is either missing or taken in by others. They have as many terms as there are energies, so nothing tests the fit. One of the orders lies 0.17 meV per spin below the calculated order.", "All of one atom's couplings add up to: V −0.16 meV.", "Cooled in UppASD, the model ends in a spiral or canted state, 0.17 meV per spin below this order. In that state the V–V pairs at 6.20 Å that are parallel in this order have a mean cosine of −1.00, and the V–V pairs at 6.85 Å that are parallel in this order have a mean cosine of −0.81.", "In a classical Monte Carlo (UppASD) the cooled state orders at 0.15 K, against 0.67 K in mean field. Since that state isn't the collinear order that was calculated, neither of its temperatures is given as a value. In one direction its order has next to no stiffness, since its layers or chains are hardly coupled or since couplings cancel, and a lone layer or chain of such spins never quite orders. So the Monte Carlo's figure is only an estimate: the temperature at which the order spreads across the finite sample that was simulated, or across one of its layers. Whether and where the real crystal orders would depend on its anisotropy and on quantum fluctuations, which are left out.", "The remaining notes are on the crystal's structure and ground state.", "The magnetic order is undecided, since the lowest states are too close to rank with confidence."]}, "run_times": {"this_property": ["r²SCAN+U single point, 6 runs (24 atoms, spin-polarised): from 19 s to 35 s (both of those: 32 k-points) on 4 vCPUs (Intel Xeon), summing to 2.6 min.", "r²SCAN+U single point, 4 runs (24 atoms, 36 k-points, spin-polarised): 7 to 16 s each on 16 vCPUs (Intel Xeon), summing to 40 s.", "UppASD, classical Heisenberg Monte Carlo temperature scan with the model's ground state (1 spin and 10 couplings per cell, supercells of some thousands of spins): 56 s on 16 vCPUs (AMD EPYC).", "Together these used 36 vCPU-minutes."]}}